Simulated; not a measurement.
{"material": "amorphous SiO₂/largely crystalline HfO₂ with an oxide layer of 50% Be and 50% Y", "family": "dipole layers between amorphous silica and largely crystalline hafnia", "design": {"dopant": "Be", "codopant": "Y", "share": 50}, "added_cations_1e14_per_cm2": {"Be": 3.63, "Y": 3.63}, "method": "Learned potentials made this structure. NEP89 quenched the two films, and PET-MAD relaxed them, and then, with every mass set to 25 u, melted the middle of the stack at 5000 K, held it at 3200 K for 4.5 ps, cooled it to 1400 K in 9 ps and then to 100 K, and relaxed it. r²SCAN at 500 eV (PAW, Γ point, dipole correction) then relaxed it for up to 12 steps, towards 0.12 eV/Å. Atoms tagged 0 stayed where the potentials put them, and those tagged 2 moved as one body. The undoped stacks' and crystalline oxides' values were calculated beforehand in the DFT code, with the same PAW files. A threshold shift is the vacuum step of a blank, which is the same stack with a layer of HfO₂, less this stack's.", "check_against_measurements": "This method missed its check: for six elements, differences between mean shifts were 0.32 V off, where 0.25 was allowed and predicting no change gives 0.44. That supports a large change's direction, and not its size. The other quantities are unchecked. No measured shift was compared for Be. Measured with Y alone, in other stacks: −0.14 V for 0.1 nm of its oxide, and −0.22 V for 0.7 nm (Zheng et al., IEEE Transactions on Electron Devices, 2022).", "limits": "There is no silicon channel, gate metal or fixed charge, and the layer was put at the interface by hand. The potentials have no explicit long-range electrostatics. PET-MAD's energies favour large dipoles more than r²SCAN's do, so it probably exaggerates differences between layers. The slab's free faces can set its gap. The melt's height is fixed by an assumed volume for each oxide, which the added thickness mostly repeats.", "note": "This is one small glass. Its step scatters from glass to glass by 0.6 to 1.2 V, depending on the layer, so only the mean of many is a prediction. A state's shares are as the DFT code divides it among the atoms, and another division would give other shares.", "zero_of_the_shifts": "The blank only adds HfO₂ to HfO₂, which should shift nothing, yet its vacuum step lies 0.26 ± 0.05 V from that of the stack with no layer, for an unknown cause. So the zero of these shifts is unsure by about that much, and those from the blank were mostly more negative than the measured ones. This layer's mean shift is negative from the blank and positive from the stack with no layer, so the calculation doesn't show which way it moves a threshold.", "threshold_shift_of_all_cells_V": {"mean": -0.148, "standard_error": 0.07, "cells": 128, "mean_from_the_stack_with_no_layer": 0.117}, "r2SCAN": {"vacuum_step_hafnia_less_silica_eV": -1.77, "slab_gap_eV": 4.0, "highest_filled_state_shares": {"O": 0.95, "Si": 0.03, "Hf": 0.0, "Y": 0.0, "Be": 0.02}, "lowest_empty_state_shares": {"O": 0.4, "Si": 0.0, "Hf": 0.59, "Y": 0.01, "Be": 0.0}, "threshold_shift_V": 0.221, "largest_force_left_eV_per_angstrom": 0.096, "dopants": {"Be": {"effective_coordination_number": 3.37, "oxygen_bond_angstrom": 1.588, "share_of_its_oxygens_on_Si": 0.62, "share_of_its_oxygens_on_Hf": 0.38}, "Y": {"effective_coordination_number": 4.94, "oxygen_bond_angstrom": 2.25, "share_of_its_oxygens_on_Si": 0.47, "share_of_its_oxygens_on_Hf": 0.63}}, "Si_O_Si_bridges": 39, "oxygens_on_one_Si": 18, "O_O_bonds": 0}, "structure_from_the_learned_potentials": {"cell_angstrom": [10.5, 10.5, 29.0], "elements": "O O Si O O O O O O O Si O O O Si Si O O Si Si O O Si Si O O Si O Si Si O Si Si Si Si Si O Si Si O Si O Si O O O O O Si O O O O O O Si O O O O O O O Si O O Si O O O O O Hf O O Hf O O O O O Hf Hf Hf O Hf O O O O Hf O O O Hf O O Hf Hf O O O O O O O Hf O O O Hf Hf Hf O O O O O O O O Hf O O O Hf Hf Hf O Hf O Hf O O Hf O O O O Hf Hf Hf O O O O O O O Y Be Be O Y Be O Y O Be O Y O", "tags": "010111010010110100001001011111000111000000000101000011110111110111111000211212212211112222212211112211211212211121122121221121121222211211221221111111111111111111", "positions_angstrom": [[8.918, 8.432, 8.62], [6.611, 8.819, 13.224], [9.775, 1.052, 7.387], [7.876, 10.101, 10.297], [10.334, 10.319, 15.271], [5.839, 0.752, 11.555], [4.837, 8.443, 8.218], [1.444, 1.633, 14.688], [6.283, 1.078, 8.834], [0.777, 1.049, 6.799], [7.6, 7.583, 12.716], [5.702, 6.305, 5.79], [1.849, 9.153, 12.403], [4.714, 6.344, 10.144], [7.134, 6.383, 6.662], [2.948, 8.436, 11.423], [3.78, 4.45, 5.535], [2.109, 9.531, 5.674], [1.842, 8.138, 6.516], [5.511, 2.351, 8.188], [8.817, 7.408, 13.712], [2.535, 3.349, 7.489], [4.111, 5.93, 6.186], [8.788, 3.403, 10.601], [6.579, 3.515, 7.966], [4.214, 8.154, 12.382], [0.401, 1.564, 10.216], [5.948, 3.67, 12.637], [0.022, 1.395, 15.562], [8.774, 8.758, 10.201], [4.159, 5.885, 7.81], [8.142, 3.76, 7.688], [2.794, 3.078, 9.058], [9.646, 4.013, 14.272], [3.295, 5.671, 10.716], [3.575, 3.913, 16.391], [8.94, 2.442, 7.087], [2.239, 0.499, 6.372], [9.228, 8.556, 7.03], [8.087, 7.658, 6.26], [5.133, 6.892, 8.653], [8.111, 5.044, 6.663], [3.501, 2.99, 6.224], [4.367, 2.756, 9.257], [4.866, 2.257, 6.714], [0.286, 3.812, 13.153], [2.849, 6.98, 5.867], [8.359, 4.57, 11.625], [3.508, 9.333, 8.548], [3.264, 0.193, 7.654], [6.653, 6.576, 8.204], [2.259, 8.384, 8.085], [7.916, 7.704, 11.129], [2.379, 6.999, 10.92], [4.94, 4.718, 15.985], [5.051, 8.696, 13.653], [0.204, 7.961, 6.572], [2.577, 4.527, 9.807], [7.791, 2.166, 10.771], [6.655, 6.21, 12.828], [4.876, 7.764, 14.949], [9.515, 2.572, 15.04], [8.663, 4.085, 9.199], [6.898, 0.853, 10.365], [3.338, 9.431, 10.17], [10.319, 2.983, 10.727], [7.173, 4.715, 12.675], [1.873, 1.91, 9.619], [3.498, 4.91, 12.151], [9.102, 10.183, 6.778], [2.8, 1.732, 5.442], [9.939, 0.973, 9.006], [10.312, 7.87, 23.132], [5.185, 10.154, 19.968], [6.719, 10.472, 17.773], [6.812, 2.622, 23.134], [3.42, 0.963, 18.582], [1.565, 3.915, 23.506], [3.312, 1.146, 21.744], [4.109, 9.598, 17.177], [10.31, 9.121, 21.548], [3.312, 2.62, 23.132], [3.339, 9.538, 19.273], [0.042, 8.574, 19.54], [10.436, 9.651, 17.878], [8.371, 6.421, 17.736], [8.562, 1.476, 23.558], [3.312, 6.397, 21.746], [6.813, 6.396, 21.746], [8.56, 9.165, 23.506], [8.562, 5.284, 22.033], [8.728, 7.775, 19.267], [10.313, 6.399, 21.742], [1.561, 1.474, 23.556], [10.3, 1.02, 18.917], [8.522, 5.079, 19.923], [1.843, 7.784, 19.256], [10.369, 4.16, 19.433], [3.312, 7.871, 23.133], [5.062, 1.474, 23.558], [2.4, 4.436, 15.315], [1.353, 10.321, 19.924], [10.312, 1.148, 21.746], [6.325, 2.143, 15.669], [0.148, 1.718, 17.116], [5.063, 6.724, 23.558], [4.845, 7.783, 16.921], [6.811, 9.12, 21.55], [10.311, 3.872, 21.552], [7.329, 4.477, 17.759], [7.0, 9.24, 19.252], [5.097, 1.078, 17.325], [6.813, 7.869, 23.133], [1.626, 5.139, 19.963], [4.386, 10.151, 14.086], [5.058, 3.915, 23.507], [8.559, 3.916, 23.508], [4.452, 7.801, 19.109], [6.812, 1.147, 21.746], [5.56, 2.484, 18.732], [8.564, 6.724, 23.558], [5.062, 0.034, 22.033], [10.258, 5.427, 17.887], [3.246, 6.613, 17.159], [3.312, 3.871, 21.548], [2.076, 3.269, 13.735], [7.104, 3.509, 19.488], [1.561, 0.035, 22.031], [4.86, 5.037, 19.902], [5.062, 5.285, 22.034], [5.061, 9.165, 23.506], [8.561, 0.036, 22.033], [6.812, 3.87, 21.55], [9.559, 7.56, 16.413], [3.293, 6.14, 19.144], [1.56, 9.165, 23.504], [8.721, 10.344, 19.88], [8.872, 2.559, 19.255], [3.312, 9.119, 21.549], [10.312, 2.62, 23.134], [6.781, 4.124, 15.892], [1.561, 5.285, 22.034], [1.561, 6.724, 23.558], [10.046, 5.358, 15.043], [3.734, 2.516, 12.975], [1.395, 8.381, 15.77], [10.223, 8.81, 10.828], [3.052, 4.267, 17.89], [6.679, 7.672, 17.829], [3.29, 2.868, 19.545], [10.437, 9.006, 16.331], [8.914, 6.731, 15.09], [7.654, 6.002, 15.826], [1.117, 6.318, 16.306], [4.448, 3.773, 12.387], [3.775, 2.33, 16.2], [2.068, 9.873, 14.487], [1.056, 2.519, 19.467], [0.584, 9.702, 11.598], [0.562, 0.695, 11.529], [5.58, 1.43, 13.517], [7.98, 4.142, 14.028]]}, "structure_after_r2SCAN": {"cell_angstrom": [10.5, 10.5, 29.0], "elements": "O O Si O O O O O O O Si O O O Si Si O O Si Si O O Si Si O O Si O Si Si O Si Si Si Si Si O Si Si O Si O Si O O O O O Si O O O O O O Si O O O O O O O Si O O Si O O O O O Hf O O Hf O O O O O Hf Hf Hf O Hf O O O O Hf O O O Hf O O Hf Hf O O O O O O O Hf O O O Hf Hf Hf O O O O O O O O Hf O O O Hf Hf Hf O Hf O Hf O O Hf O O O O Hf Hf Hf O O O O O O O Y Be Be O Y Be O Y O Be O Y O", "tags": "010111010010110100001001011111000111000000000101000011110111110111111000211212212211112222212211112211211212211121122121221121121222211211221221111111111111111111", "positions_angstrom": [[8.918, 8.432, 8.62], [6.657, 8.936, 13.183], [9.775, 1.052, 7.387], [7.905, 10.14, 10.298], [10.494, 10.595, 15.316], [5.85, 0.794, 11.563], [4.837, 8.443, 8.218], [1.61, 1.9, 14.66], [6.283, 1.078, 8.834], [0.777, 1.049, 6.799], [7.666, 7.699, 12.73], [5.702, 6.305, 5.79], [1.87, 9.177, 12.377], [4.736, 6.328, 10.148], [7.134, 6.383, 6.662], [2.984, 8.444, 11.441], [3.78, 4.45, 5.535], [2.109, 9.531, 5.674], [1.842, 8.138, 6.516], [5.511, 2.351, 8.188], [8.904, 7.612, 13.714], [2.535, 3.349, 7.489], [4.111, 5.93, 6.186], [8.796, 3.428, 10.609], [6.579, 3.515, 7.966], [4.246, 8.187, 12.414], [0.393, 1.57, 10.222], [6.076, 3.76, 12.722], [0.248, 1.666, 15.609], [8.8, 8.791, 10.191], [4.159, 5.885, 7.81], [8.142, 3.76, 7.688], [2.794, 3.078, 9.058], [9.849, 4.248, 14.282], [3.323, 5.666, 10.727], [3.832, 4.043, 16.408], [8.94, 2.442, 7.087], [2.239, 0.499, 6.372], [9.228, 8.556, 7.03], [8.087, 7.658, 6.26], [5.133, 6.892, 8.653], [8.111, 5.044, 6.663], [3.501, 2.99, 6.224], [4.367, 2.756, 9.257], [4.866, 2.257, 6.714], [0.436, 3.977, 13.131], [2.849, 6.98, 5.867], [8.402, 4.637, 11.595], [3.508, 9.333, 8.548], [3.264, 0.193, 7.654], [6.653, 6.576, 8.204], [2.259, 8.384, 8.085], [7.951, 7.755, 11.136], [2.419, 6.991, 10.967], [5.21, 4.843, 16.02], [5.111, 8.778, 13.65], [0.204, 7.961, 6.572], [2.596, 4.522, 9.835], [7.787, 2.201, 10.788], [6.76, 6.308, 12.882], [5.044, 7.853, 14.957], [9.726, 2.878, 15.178], [8.663, 4.085, 9.199], [6.908, 0.88, 10.369], [3.357, 9.418, 10.17], [10.319, 2.987, 10.749], [7.289, 4.821, 12.708], [1.868, 1.919, 9.626], [3.546, 4.892, 12.178], [9.102, 10.183, 6.778], [2.8, 1.732, 5.442], [9.939, 0.973, 9.006], [10.631, 7.981, 23.153], [5.507, 10.26, 19.985], [7.095, 10.679, 17.821], [7.13, 2.733, 23.156], [3.73, 1.069, 18.613], [1.884, 4.026, 23.527], [3.631, 1.258, 21.766], [4.52, 9.723, 17.22], [10.629, 9.232, 21.57], [3.631, 2.732, 23.153], [3.665, 9.655, 19.285], [0.344, 8.733, 19.55], [10.721, 9.826, 17.885], [8.65, 6.576, 17.732], [8.881, 1.587, 23.58], [3.631, 6.508, 21.768], [7.132, 6.508, 21.767], [8.879, 9.276, 23.528], [8.881, 5.395, 22.055], [9.036, 7.923, 19.266], [10.632, 6.51, 21.764], [1.88, 1.585, 23.578], [10.61, 1.181, 18.94], [8.837, 5.211, 19.944], [2.126, 7.913, 19.264], [10.675, 4.309, 19.43], [3.631, 7.982, 23.155], [5.38, 1.586, 23.579], [2.655, 4.587, 15.336], [1.659, 10.449, 19.943], [10.63, 1.259, 21.767], [6.567, 2.255, 15.683], [0.466, 1.95, 17.16], [5.381, 6.836, 23.58], [5.134, 7.886, 16.926], [7.13, 9.231, 21.571], [10.63, 3.983, 21.573], [7.628, 4.61, 17.771], [7.332, 9.399, 19.249], [5.42, 1.217, 17.351], [7.132, 7.98, 23.154], [1.916, 5.276, 19.988], [4.447, 10.234, 14.07], [5.376, 4.026, 23.528], [8.877, 4.028, 23.53], [4.734, 7.893, 19.107], [7.131, 1.258, 21.768], [5.862, 2.618, 18.768], [8.883, 6.835, 23.58], [5.381, 0.145, 22.055], [10.554, 5.594, 17.877], [3.48, 6.779, 17.165], [3.63, 3.982, 21.57], [2.273, 3.553, 13.686], [7.404, 3.652, 19.502], [1.879, 0.146, 22.052], [5.166, 5.16, 19.915], [5.38, 5.396, 22.055], [5.38, 9.276, 23.528], [8.879, 0.147, 22.054], [7.13, 3.981, 21.572], [9.788, 7.761, 16.411], [3.571, 6.253, 19.146], [1.879, 9.276, 23.526], [9.065, 10.472, 19.913], [9.17, 2.704, 19.269], [3.631, 9.23, 21.57], [10.631, 2.732, 23.156], [7.046, 4.232, 15.918], [1.88, 5.396, 22.055], [1.879, 6.835, 23.58], [10.282, 5.626, 14.976], [3.878, 2.576, 13.053], [1.597, 8.635, 15.716], [10.268, 8.814, 10.776], [3.339, 4.412, 17.916], [6.975, 7.849, 17.837], [3.602, 2.982, 19.556], [10.663, 9.237, 16.347], [9.112, 6.932, 15.084], [7.894, 6.15, 15.849], [1.364, 6.56, 16.282], [4.59, 3.802, 12.424], [4.036, 2.46, 16.268], [2.121, 10.13, 14.364], [1.366, 2.667, 19.502], [0.607, 9.703, 11.567], [0.549, 0.693, 11.531], [5.714, 1.479, 13.542], [8.184, 4.32, 14.028]]}, "run_times": ["melt and quench of 2 cells with the learned potential PET-MAD, 64 runs (162 atoms): 2,547 to 5,842 s each on 4 vCPUs (AMD EPYC, Intel Xeon).", "r²SCAN relaxation, 128 runs (162 atoms): 96 to 943 s each on 16 vCPUs (AMD EPYC, Intel Xeon).", "HSE06 single point, 4 runs (162 atoms): 410 to 901 s each on 16 vCPUs (AMD EPYC, Intel Xeon)."]}